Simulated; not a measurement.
{"formula": "LaY(PO4)2", "space_group": "P-3m1", "property": "band gap under pressure", "method": {"name": "r²SCAN, from cells of slightly less and more volume with the shape and atoms relaxed, at 0 K", "program": "dft", "known_error": "In our tests of r²SCAN on nine mostly stiff crystals without moments, the gap's dE/d ln V was on average 1.0 eV from the measured one and its dE/dP 7 meV per GPa, though a soft crystal's error per GPa can be many times that."}, "notes": ["The remaining notes are on the crystal's structure and ground state.", "The gap in r²SCAN is typically 20 to 30% too narrow, by our tests."], "values": {"gap_slope_with_pressure_meV_per_GPa": 62.3, "gap_slope_with_log_volume_eV": -6.88, "least_direct_gap_slope_with_log_volume_eV": -6.95, "hydrostatic_bulk_modulus_GPa": 110}, "structure": {"cell": {"a": 5.247, "c": 7.218}, "sites": [["La", "1a", 0, 0, 0], ["Y", "1b", 0, 0, 0.5], ["P", "2d", "1/3", "2/3", 0.2096], ["O", "2d", "1/3", "2/3", 0.9989], ["O", "6i", 0.1741, 0.8259, 0.2825]], "relaxed_in": "r²SCAN", "starting_structure": "a calculated one from the Alexandria database"}, "ground_state": {"method": "r²SCAN", "program": "dft", "energy_above_hull_meV_per_atom": 111, "band_gap_eV": 4.66, "magnetic_order": "none"}, "notes_on_the_results": {"notes": ["With 2% less and more volume (steps of 0.02 in ln V), and the shape and atoms relaxed, the pressure changes by +2.31 and −2.11 GPa, which is a bulk modulus of 110 GPa. Each 1% of volume changes a by 0.31% and c by 0.38%.", "The r²SCAN gap changes by +133 meV when squeezed and by −142 meV when stretched, so dE/d ln V is −6.88 eV and dE/dP is 62.3 meV per GPa.", "The least direct gap changes by +135 meV when squeezed and by −143 meV when stretched, so its dE/d ln V is −6.95 eV and its dE/dP is 63.0 meV per GPa."]}, "run_times": {"this_property": ["r²SCAN relaxation in a fixed cell, 5 runs (12 atoms, 240 k-points): from 5 s (1 step) to 8 s (4 steps) on 16 vCPUs, summing to 34 s.", "r²SCAN single point with band energies, 3 runs (12 atoms, 72 k-points, bands at 25 k-points): 8 to 9 s each on 4 vCPUs (AMD EPYC), summing to 25 s.", "Together these used 11 vCPU-minutes."]}}